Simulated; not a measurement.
{"series": "La in conducting borides, oxides and phosphides, on a metal's site", "what_changes": "the host", "about": "These values are gathered from the members' own records, and the series may have further members that aren't given here. A pair of members is compared in the methods that have both. The methods disagree on it if two put it in opposite orders, each by more than any stated margin, and it's otherwise too close to tell if one is within that margin. Signs are counted likewise. A percentage is null where the mean size is within the margin. Agreement between methods doesn't show that they're right.", "quantities": [{"quantity": "the solution energy from the guest's element, with the replaced atom going to its own pure element, in eV", "methods_and_checks": [{"for": ["TiB₂ (Ti site)", "ZrB₂ (Zr site)", "NbB₂ (Nb site)", "MoP (Mo site)", "HfB₂ (Hf site)", "TaB₂ (Ta site)", "IrO₂ (Ir site)"], "about": "Calculated in the DFT code at 0 K, at r²SCAN's structures, which began from a learned potential's search. The other methods are single points. These solution energies haven't been checked against measurements."}, {"for": ["RuO₂ (Ru site)"], "about": "The other methods are single points. These solution energies haven't been checked against measurements."}], "members": [{"member": "TiB₂ (Ti site)", "note": "Its own record lists a doubt.", "r²SCAN": 7.57, "PBEsol": 7.36, "RPBE": 6.88, "optB86b-vdW": 7.11}, {"member": "ZrB₂ (Zr site)", "note": "Its own record lists a doubt.", "r²SCAN": 4.29, "PBEsol": 4.26, "RPBE": 4.06, "optB86b-vdW": 4.09}, {"member": "NbB₂ (Nb site)", "note": "Its own record lists a doubt.", "r²SCAN": 3.97, "PBEsol": 3.83, "RPBE": 3.68, "optB86b-vdW": 3.57}, {"member": "MoP (Mo site)", "r²SCAN": 2.77, "PBEsol": 2.86, "RPBE": 2.59, "optB86b-vdW": 2.55}, {"member": "RuO₂ (Ru site)"}, {"member": "HfB₂ (Hf site)", "note": "Its own record lists a doubt.", "r²SCAN": 4.8, "PBEsol": 4.62, "RPBE": 4.28, "optB86b-vdW": 4.41}, {"member": "TaB₂ (Ta site)", "note": "Its own record lists a doubt.", "r²SCAN": 3.68, "PBEsol": 3.42, "RPBE": 3.2, "optB86b-vdW": 3.16}, {"member": "IrO₂ (Ir site)", "r²SCAN": -3.66, "PBEsol": -3.68, "RPBE": -4.11, "optB86b-vdW": -3.91}]}, {"quantity": "the migration barrier of the guest and a vacancy as a pair, along the easiest direction, in eV", "methods_and_checks": [{"for": ["TiB₂ (Ti site)", "ZrB₂ (Zr site)", "NbB₂ (Nb site)", "MoP (Mo site)", "HfB₂ (Hf site)", "TaB₂ (Ta site)", "IrO₂ (Ir site)"], "about": "Calculated in the DFT code at 0 K, at r²SCAN's structures, which began from a learned potential's search. The other methods are single points. In compounds, activation energies were on average 51% off the measured ones, and 9 of 10 were too high. That misses our mark for the values."}, {"for": ["RuO₂ (Ru site)"], "about": "The other methods are single points. In compounds, activation energies were on average 51% off the measured ones, and 9 of 10 were too high. That misses our mark for the values."}], "members": [{"member": "TiB₂ (Ti site)", "note": "Its own record lists a doubt.", "r²SCAN": 5.81, "PBEsol": 5.95, "RPBE": 5.52, "optB86b-vdW": 5.71}, {"member": "ZrB₂ (Zr site)", "note": "Its own record lists a doubt.", "r²SCAN": 5.8, "PBEsol": 5.96, "RPBE": 5.65, "optB86b-vdW": 5.77}, {"member": "NbB₂ (Nb site)", "note": "Its own record lists a doubt.", "r²SCAN": 5.66, "PBEsol": 6.02, "RPBE": 5.56, "optB86b-vdW": 5.67}, {"member": "MoP (Mo site)", "note": "A host atom's hop limits the path, and atoms can take wrong sites well under its top. Cycles with two host atoms on wrong sites weren't tried, so the barrier is an upper bound. Its own record lists a doubt.", "r²SCAN": 4.04, "PBEsol": 4.14, "RPBE": 3.82, "optB86b-vdW": 3.97}, {"member": "RuO₂ (Ru site)"}, {"member": "HfB₂ (Hf site)", "note": "Its own record lists a doubt.", "r²SCAN": 6.29, "PBEsol": 6.39, "RPBE": 6.02, "optB86b-vdW": 6.17}, {"member": "TaB₂ (Ta site)", "note": "Its own record lists a doubt.", "r²SCAN": 5.86, "PBEsol": 6.2, "RPBE": 5.68, "optB86b-vdW": 5.81}, {"member": "IrO₂ (Ir site)", "note": "Its own record lists a doubt.", "r²SCAN": 4.81, "PBEsol": 4.7, "RPBE": 4.2, "optB86b-vdW": 4.54}]}, {"quantity": "the activation energy at a fixed concentration of vacancies, in eV", "methods_and_checks": [{"for": ["TiB₂ (Ti site)", "ZrB₂ (Zr site)", "NbB₂ (Nb site)", "MoP (Mo site)", "HfB₂ (Hf site)", "TaB₂ (Ta site)", "IrO₂ (Ir site)"], "about": "Calculated in the DFT code at 0 K, at r²SCAN's structures, which began from a learned potential's search. The other methods are single points. In compounds, activation energies were on average 51% off the measured ones, and 9 of 10 were too high. That misses our mark for the values."}, {"for": ["RuO₂ (Ru site)"], "about": "The other methods are single points. In compounds, activation energies were on average 51% off the measured ones, and 9 of 10 were too high. That misses our mark for the values."}], "members": [{"member": "TiB₂ (Ti site)", "note": "Its own record lists a doubt.", "r²SCAN": 5.43, "PBEsol": 5.59, "RPBE": 5.21, "optB86b-vdW": 5.37}, {"member": "ZrB₂ (Zr site)", "note": "Its own record lists a doubt.", "r²SCAN": 5.78, "PBEsol": 5.93, "RPBE": 5.63, "optB86b-vdW": 5.76}, {"member": "NbB₂ (Nb site)", "note": "Its own record lists a doubt.", "r²SCAN": 5.62, "PBEsol": 6.0, "RPBE": 5.53, "optB86b-vdW": 5.65}, {"member": "MoP (Mo site)", "note": "A host atom's hop limits the path, and atoms can take wrong sites well under its top. Cycles with two host atoms on wrong sites weren't tried, so the barrier is an upper bound. Its own record lists a doubt.", "r²SCAN": 3.48, "PBEsol": 3.65, "RPBE": 3.3, "optB86b-vdW": 3.48}, {"member": "RuO₂ (Ru site)"}, {"member": "HfB₂ (Hf site)", "note": "Its own record lists a doubt.", "r²SCAN": 6.34, "PBEsol": 6.45, "RPBE": 6.08, "optB86b-vdW": 6.24}, {"member": "TaB₂ (Ta site)", "note": "Its own record lists a doubt.", "r²SCAN": 5.86, "PBEsol": 6.21, "RPBE": 5.68, "optB86b-vdW": 5.82}, {"member": "IrO₂ (Ir site)", "note": "Its own record lists a doubt.", "r²SCAN": 3.51, "PBEsol": 3.47, "RPBE": 3.31, "optB86b-vdW": 3.33}]}, {"quantity": "the binding energy of the lowest pair of the guest and a vacancy, positive where they attract, in eV", "methods_and_checks": [{"for": ["TiB₂ (Ti site)", "ZrB₂ (Zr site)", "NbB₂ (Nb site)", "MoP (Mo site)", "HfB₂ (Hf site)", "TaB₂ (Ta site)", "IrO₂ (Ir site)"], "about": "Calculated in the DFT code at 0 K, at r²SCAN's structures, which began from a learned potential's search. The other methods are single points. In compounds, activation energies were on average 51% off the measured ones, and 9 of 10 were too high. That misses our mark for the values."}, {"for": ["RuO₂ (Ru site)"], "about": "The other methods are single points. In compounds, activation energies were on average 51% off the measured ones, and 9 of 10 were too high. That misses our mark for the values."}], "members": [{"member": "TiB₂ (Ti site)", "note": "Its own record lists a doubt.", "r²SCAN": 0.37, "PBEsol": 0.36, "RPBE": 0.31, "optB86b-vdW": 0.34}, {"member": "ZrB₂ (Zr site)", "note": "Its own record lists a doubt.", "r²SCAN": 0.02, "PBEsol": 0.02, "RPBE": 0.02, "optB86b-vdW": 0.01}, {"member": "NbB₂ (Nb site)", "note": "Its own record lists a doubt.", "r²SCAN": 0.03, "PBEsol": 0.02, "RPBE": 0.02, "optB86b-vdW": 0.02}, {"member": "MoP (Mo site)", "note": "A host atom's hop limits the path, and atoms can take wrong sites well under its top. Cycles with two host atoms on wrong sites weren't tried, so the barrier is an upper bound. Its own record lists a doubt.", "r²SCAN": 0.56, "PBEsol": 0.49, "RPBE": 0.52, "optB86b-vdW": 0.49}, {"member": "RuO₂ (Ru site)"}, {"member": "HfB₂ (Hf site)", "note": "Its own record lists a doubt.", "r²SCAN": -0.05, "PBEsol": -0.06, "RPBE": -0.07, "optB86b-vdW": -0.06}, {"member": "TaB₂ (Ta site)", "note": "Its own record lists a doubt.", "r²SCAN": 0.0, "PBEsol": -0.01, "RPBE": -0.01, "optB86b-vdW": -0.01}, {"member": "IrO₂ (Ir site)", "note": "Its own record lists a doubt.", "r²SCAN": 1.3, "PBEsol": 1.22, "RPBE": 0.89, "optB86b-vdW": 1.21}]}]}